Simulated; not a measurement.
{"formula": "ZnScInO4", "space_group": "Imma", "property": "elastic stiffness", "method": {"name": "r²SCAN, from the stresses under strains of about 1% with the atoms relaxed, at 0 K", "program": "dft", "known_error": "In our tests of r²SCAN on semiconductors and insulators without moments, the bulk modulus was typically 6% from the measured one (167 crystals), and the shear modulus 4%, mostly too high (57)."}, "notes": ["The constants are the independent ones, in Voigt's notation, with x along a and y in the plane of a and b.", "The first three moduli are a polycrystal's, as Hill's means of Reuss's and Voigt's bounds, and they give the sound speeds and the Debye temperature. The hydrostatic bulk modulus is a single crystal's, in the limit of zero pressure. The minimum conductivity is Cahill's estimate of what vibrations alone would carry in the same solid fully disordered, at high temperature, and isn't the crystal's.", "An elastically stable crystal can still have unstable vibrations.", "The remaining notes are on the crystal's structure and ground state.", "The gap in r²SCAN is typically 20 to 30% too narrow, by our tests."], "values": {"bulk_modulus_GPa": 160, "shear_modulus_GPa": 69.1, "young_modulus_GPa": 181, "poisson_ratio": 0.31, "elastically_stable": true, "elastic_constants_GPa": {"C11": 270, "C12": 95.0, "C13": 117, "C22": 263, "C23": 128, "C33": 228, "C44": 81.0, "C55": 77.5, "C66": 53.9}, "density_g_per_cm3": 5.58, "hydrostatic_bulk_modulus_GPa": 160, "bulk_modulus_bounds_GPa": [160, 160], "shear_modulus_bounds_GPa": [67.6, 70.6], "universal_anisotropy_index": 0.22, "bulk_over_shear_modulus": 2.32, "young_moduli_along_x_y_z_GPa": [205, 187, 144], "linear_compressibilities_along_x_y_z_per_TPa": [2.04, 1.98, 2.23], "longitudinal_sound_speed_km_per_s": 6.72, "transverse_sound_speed_km_per_s": 3.52, "mean_sound_speed_km_per_s": 3.94, "debye_temperature_K": 508, "minimum_lattice_thermal_conductivity_W_per_m_K": 1.4}, "structure": {"cell": {"a": 6.23, "b": 6.253, "c": 8.833}, "sites": [["Zn", "4e", 0, 0.25, 0.6262], ["Sc", "4c", 0.25, 0.25, 0.25], ["In", "4a", 0, 0, 0], ["O", "8h", 0, 0.0201, 0.2472], ["O", "8i", 0.2401, 0.25, 0.0095]], "relaxed_in": "r²SCAN", "starting_structure": "a calculated one from the Alexandria database"}, "ground_state": {"method": "r²SCAN", "program": "dft", "energy_above_hull_meV_per_atom": 57, "magnetic_order": "none"}, "run_times": {"this_property": ["r²SCAN relaxation in a fixed cell for the elastic constants, 7 runs (14 atoms, 5×5×5 k-mesh): from 11 s (1 step) to 17 s (4 steps) on 16 vCPUs (Intel Xeon), summing to 1.7 min."]}}